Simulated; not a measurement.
{"formula": "Rb3Sr2NpTe6", "space_group": "C2/m", "property": "Bader charges", "method": {"name": "r²SCAN+rVV10, with Bader's analysis of the density", "program": "our DFT code", "known_error": "In our tests on over 100 crystals, our DFT code's and VASP's mean charges of an element differed by 0.01 e in the median, and by about 0.3 e at most, in perchlorates, where our DFT code's match a calculation with all the electrons."}, "notes": ["A Bader charge is not an oxidation state: in a salt it's usually smaller, and in an alloy it also counts how the atoms share the space.", "Our own script averages the atoms' charges, and gives any maximum of the density on a bond between two like atoms of a non-metal or metalloid to those atoms.", "The values leave out spin–orbit coupling.", "The remaining notes are on the crystal's structure and ground state.", "A partly filled 5f shell has several states in r²SCAN, and a calculation can end in one that is up to 0.1 eV per atom above the lowest, with another gap and another ranking of the magnetic orders.", "The ground state's moments on neptunium are the spins alone, without the orbital moments that spin–orbit coupling brings. The real moments on neptunium, and their order, may be quite different, or they may vanish.", "Spin–orbit coupling, which is left out, splits the 5f bands of neptunium, and may change the band gap markedly.", "r²SCAN+rVV10 can choose the wrong magnetic order, or give one to a crystal that really has none."], "caution": "The crystal's structure or ground state is in some doubt; see the notes after the results.", "values": {"mean_charges_e": {"Rb": 0.78, "Sr": 1.47, "Np": 1.7, "Te": -1.17}, "mean_basin_volumes_Å3": {"Rb": 30.4, "Sr": 20.8, "Np": 22.4, "Te": 54.0}}, "structure": {"cell": {"a": 8.078, "b": 13.955, "c": 8.911, "beta": 107.5}, "sites": [["Rb", "2a", 0, 0, 0], ["Rb", "4g", 0, 0.3246, 0], ["Sr", "4h", 0, 0.1654, 0.5], ["Np", "2d", 0, 0.5, 0.5], ["Te", "4i", 0.2664, 0, 0.7123], ["Te", "8j", 0.2223, 0.3461, 0.7086]], "relaxed_in": "r²SCAN+rVV10", "starting_structure": "a calculated one from the Alexandria database"}, "ground_state": {"method": "r²SCAN+rVV10", "program": "our DFT code", "energy_above_hull_meV_per_atom": 67, "magnetic_order": "antiferromagnetic"}, "notes_on_the_results": {"notes": ["The remaining notes are on the crystal's structure and ground state.", "In r²SCAN+rVV10, a gap as narrow as this crystal's is often half the real one, or less."]}, "run_times": {"this_property": ["Our DFT code, r²SCAN+rVV10 single point with Bader charges (24 atoms, 48 k-points, spin-polarised): 16 min on 16 vCPUs (Intel Xeon)."]}}